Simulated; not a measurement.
{"formula": "TiVP2", "space_group": "P-3m1", "property": "magnetic ordering temperature, exchange couplings and magnons", "method": {"name": "r²SCAN linear response, with a classical Monte Carlo", "program": "The DFT code and UppASD 6.0.2"}, "notes": ["The spins are turned slightly, with all the electrons free to relax, and the energy is mapped on E = −Σ J e·e over pairs of unit vectors, so a positive J favours parallel spins.", "The model leaves out anisotropy, which can hold a collinear order against a small gain.", "The Curie–Weiss temperature is much rougher than an ordering temperature, and can have the wrong sign where couplings compete.", "A coupling's neighbours are the number of such pairs that an atom of its first site has, on average.", "The remaining notes are on the crystal's structure and ground state.", "r²SCAN can give a metal moments that are too large, or that the real one lacks, and can choose the wrong order."], "caution": "Some of these results are doubtful; see the notes after them.", "structure": {"cell": {"a": 3.41, "c": 6.005}, "sites": [["Ti", "1a", 0, 0, 0], ["V", "1b", 0, 0, 0.5], ["P", "2d", "1/3", "2/3", 0.2548]], "relaxed_in": "r²SCAN", "starting_structure": "a calculated one from the Alexandria database"}, "values": {"neel_temperature_K": null, "mean_field_temperature_K": null, "curie_weiss_temperature_K": -367, "model_keeps_the_order": false, "magnon_bandwidth_meV": null, "mean_spins_with_what_they_induce_μB": {"V": 2.01}, "chief_couplings": [{"pair": "V–V", "distance_Å": 3.41, "neighbours": 2, "spins": "parallel", "J_meV": -26.8}, {"pair": "V–V", "distance_Å": 3.41, "neighbours": 4, "spins": "opposed", "J_meV": -17.4}, {"pair": "V–V", "distance_Å": 5.91, "neighbours": 2, "spins": "parallel", "J_meV": -2.7}, {"pair": "V–V", "distance_Å": 5.91, "neighbours": 4, "spins": "opposed", "J_meV": -0.8}, {"pair": "V–V", "distance_Å": 6.01, "neighbours": 2, "spins": "opposed", "J_meV": -19.3}, {"pair": "V–V", "distance_Å": 6.82, "neighbours": 2, "spins": "parallel", "J_meV": 4.2}, {"pair": "V–V", "distance_Å": 6.82, "neighbours": 4, "spins": "parallel", "J_meV": 2.7}, {"pair": "V–V", "distance_Å": 6.91, "neighbours": 4, "spins": "parallel", "J_meV": 2.0}, {"pair": "V–V", "distance_Å": 6.91, "neighbours": 4, "spins": "opposed", "J_meV": 1.5}, {"pair": "V–V", "distance_Å": 6.91, "neighbours": 4, "spins": "parallel", "J_meV": 0.6}, {"pair": "V–V", "distance_Å": 8.42, "neighbours": 12, "spins": "33% opposed", "J_meV": {"from": 0.5, "to": 2.3}}, {"pair": "V–V", "distance_Å": 9.09, "neighbours": 4, "spins": "opposed", "J_meV": 2.4}, {"pair": "V–V", "distance_Å": 9.09, "neighbours": 4, "spins": "opposed", "J_meV": 1.1}, {"pair": "V–V", "distance_Å": 9.09, "neighbours": 4, "spins": "opposed", "J_meV": 0.3}]}, "ground_state": {"method": "r²SCAN", "program": "dft", "energy_above_hull_meV_per_atom": 46, "magnetic_order": "antiferromagnetic"}, "notes_on_the_results": {"notes": ["In this calculation it is a metal.", "All of one atom's couplings add up to: V +64.8 meV. In such a sum each counts as positive where it favours this order. The model fades them out between 12 and 24 Å, and each sum is of the faded ones, though the chief couplings are given whole. Pairs that the crystal's symmetry relates have different couplings in this order, which no Heisenberg model on a rigid lattice would give. One cause may be that the order strains the cell, so that the pairs' lengths differ from those listed by up to 0.02 Å. The couplings are therefore averaged, and then add up to: V +104 meV. In the model, parallel spins lie 99 meV per spin above this order, with the structure held.", "In the model this order is stable against every small turn, so no spiral, canting or other order lies lower. That is for the averaged couplings. With those that were calculated, a small turn lowers this order's energy markedly, so a canted state or another order may lie lower.", "In a classical Monte Carlo (UppASD) it orders at 247 K, against 402 K in mean field. Couplings that oppose this order cancel 44% of those that favour it. The Monte Carlo's figure is sensitive to errors in that share.", "Magnons, by UppASD's linear spin-wave theory without anisotropy: their band is 156 meV wide, and long waves travel at 54 km/s in the fastest direction. The long waves' speed in the slowest direction couldn't be settled. The higher magnons would be broadened by the electrons' spin flips.", "Since the couplings that were calculated leave this order far from stable, neither its ordering temperatures nor its magnons count as values.", "The response is on a k-mesh of 972 points, with a smearing of 0.1 eV.", "A metal's distant couplings converge slowly. In our test on 142 metals of up to 16 atoms, by the force theorem, a k-mesh 1.5 times as fine, with the couplings faded out by 36 Å, changed the mean-field temperature by a median 1%. It changed those stiffnesses and magnon speeds that we would give as values by a median 3%, and one in ten by over 14%, and it reversed the order's stability against small turns in 9 of the metals.", "The remaining notes are on the crystal's structure and ground state.", "In its magnetic order, a distortion strains the crystal by up to 0.2%, which is averaged out in the structure that is given."]}, "run_times": {"this_property": ["r²SCAN single point (8 atoms, 135 k-points, spin-polarised, light settings): 17 s on 4 vCPUs (Intel Xeon).", "r²SCAN single point with exchange couplings (8 atoms, 972 k-points, spin-polarised): 8.6 min on 8 vCPUs (Intel Xeon).", "UppASD, classical Heisenberg Monte Carlo temperature scan with the model's ground state and spin waves (2 spins and 956 couplings per cell, supercells of some thousands of spins): 5.8 min on 2 vCPUs (Intel Xeon).", "Together these used 81 vCPU-minutes."]}}